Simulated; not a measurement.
{"film": "HfSi", "face": "HfSi(210)", "precursor": "Hf(CH3O)(MeCp)2(CH3)", "co_reactants": ["SiH2Cl2"], "abbreviations": {"MeCpH": "1-methylcyclopentadiene, C6H8", "MeCp": "methylcyclopentadienyl, C6H7"}, "about": "A calculated cycle of thermal atomic layer deposition (ALD), in growth on one face of the film itself, so it says nothing of nucleation on another material. Its values are calculated, and use a measurement only where they say so. The precursor and the process may never have been tried, and volatility wasn't calculated. * marks an adsorbed species, (g) a gas and (s) a solid. Formulas show which atoms are joined, and no multiple bonds.", "caveat": "In rev-vdW-DF2's tests of this slab with Cl, CO and an adatom, a finer k-mesh than the energies' moved an energy of adsorption by up to 0.004 eV (0.2%), a wider cell (where the site was the same) by 0.009 eV (0.5%), and more held layers by 0.07 eV (4.1%), where the percentages are of those energies' mean size.", "series": ["Thermal ALD on HfSi(210) with SiH2Cl2, in which the metal's precursor changes", "Thermal ALD on HfSi(210) from Hf(CH3O)(MeCp)2(CH3), in which the co-reactant changes", "Thermal ALD from Hf(CH3O)(MeCp)2(CH3) and SiH2Cl2, in which the film or its face changes"], "conditions": "Hf(CH3O)(MeCp)2(CH3) at 10 Pa for 2 s, then SiH2Cl2 at 100 Pa for 10 s, each followed by 5 s in vacuum.", "method": {"slab": "The slab was cut from the crystal at rev-vdW-DF2's lattice (a = 6.878, b = 3.778, c = 5.234 Å), and is 6.0 Å thick, with its lowest 42% of atoms held and Si outermost. In rev-vdW-DF2 it had the lowest surface energy of 39 endings of 9 low-index faces that aren't polar, each in its smallest cell, at chemical potentials midway between those of the film's equilibria with its two neighbouring solids.", "dft": "Plane-wave PAW DFT in our DFT code. Each adsorbed fragment and each step was calculated alone on a slab about 11 to 14 Å wide. Learned potentials proposed poses and paths, and rev-vdW-DF2 gave the structures and the adsorbates' harmonic vibrations. r²SCAN+rVV10, optB88-vdW and RPBE are single points on those. optB88-vdW is close kin to rev-vdW-DF2, so their agreement shows little. RPBE has no dispersion, and can leave a molecule unbound on those structures, which acts as a false barrier to its landing, so its kinetics means little for bulky precursors.", "network": "The steps were listed by rule: the loss of each ligand, the scissions of small fragments, chosen transfers of H and of ligands, and the ways to volatile products. A step outside that list may be faster. A metal complex or silane that any of our cycles doses is taken only in the pose in which it lands, even where a step makes it on the face. Some have a form that is lower by 0.2 to about 2 eV, so such a step can be far too slow. A larger ligand breaks down only by the one or two routes that a rough search with the learned potential PET-MAD found easiest, and takes H in one order. That choice matters: for one Ru precursor, adding other cycles' carbon fragments cut the growth 7 to 600 times, and the precursor's own deposition thousands of times.", "rates": "Harmonic transition-state theory, on the adsorbates' own modes less a saddle's lowest, with those under 50 cm⁻¹ raised to that, and ideal gases with their full entropy. There's no tunnelling, and equivalent paths count once. Diffusion and a molecule's landing in its adsorbed state are assumed to have no barrier. An atom joins or leaves a solid, with no barrier, as a bare adatom. On a flat face a lone one usually lies well above the solid, so the last ligand may leave more easily at a real step or island. A metal atom can also do so with one of the face's O, as at a kink, and in a further run with one halogen. Either can give etching, which may or may not be real. Where DFT's layers of a compound film's own elements, or of Al or Zn, gather into islands, atoms also pass straight between those and the solids, which can speed etching as well as growth, though a step's values are a lone adatom's. Other atoms first have to leave theirs.", "simulation": "Our own mean-field rate equations, with 15 sites a nm² and nothing fitted to measurements, ran from the clean face for up to 100 cycles. Residues can go on building up for thousands, so even a growth that isn't marked as still changing may later fall, or stop. By-products never return, one with a metal, Si or B but no C or H leaves no faster than its vapour pressure in that functional allows (where it isn't also a reactant, and the calculated solids and 100 Pa of O2 can make it up; RPBE's is often many powers of ten above the others', and can give false etching), and the face keeps its structure. In a cycle, residues stay on top and block the face, and a solid that their chemical potentials favour is only noted. The precursor was also run by itself, on the steps that all its cycles on this face share, and once more with its metal's carbides, nitrides, oxides and phosphides free to grow and one atomic layer of the film within reach. Any carbon of its own can also become graphite, with no barrier, in a third such run, and in no other. In those three its own O, and its N except on a nitride, are crowded as its other fragments are. No other solid has a surface of its own, so the model can miss the growth of an oxide that ends a real window. The cycles ended sooner only where they repeated exactly, or were very slow to integrate. Any others are marked as still changing if their deposit varied by over 5% plus 0.005 atoms a nm² in the last 30, unless they swing. A swing's mean can depend on the time steps. The metal and each calculated compound of the film's two elements can grow, with no barrier to nucleation or to mixing, though a bare metal atom reaches a compound only through its pure solid, and one atomic layer of the earlier film can react in each cycle, or in the whole of a reactant's run by itself. Many windows rest on that depth. Si or B that nothing takes up stays adsorbed, so its dose limits itself by assumption. Bare foreign adatoms that are under 1e-20 a site name no solid, unless the face also holds islands of them, or bare carbon chains.", "crowding": "A fragment's binding weakens as in DFT's layers of it, or of one with the same two or more atoms other than H, and steeply beyond the densest, which a small cell can make too sharp for a large ligand. Any other, and NH3, is raised by the layer's spreading pressure times its van der Waals footprint, and if it's volatile by at most its binding. Any attraction in DFT's layers is left out, unless single atoms gather into islands. A gas with a calculated vapour pressure counts as volatile above 1e-4 Pa, a sharp switch that can itself start or stop the growth. Only this cycle's own layers lend their curves, so another cycle on this face may crowd the same fragment differently. A molecule that may lie on top of the layer takes almost no room, so one that evaporates slowly can pile up past a layer. A metal complex's saddle is raised as its reactants are, and any other by the mean of its two sides. There are no hydrogen bonds between unlike species, so NH3 and H2O are hindered too much. In 5678 of our rev-vdW-DF2 calculations of a fragment or a saddle in a layer of another, made after this rule was chosen, the mean rise was 0.52 eV, and 0.80 eV by this rule, whose mean error was 0.50 eV (77% of the rises' mean size). 40% of those layers were of O, CO, Cl or F, and 75% on pure metals. A full layer can jam, since a step's products need their whole size in it, which can give a false lack of growth. Growth can be very sensitive to those sizes: making one residue 7% smaller cut one cycle's a hundredfold, and giving fragments that differ only in H their own sizes, in place of one, moved some onsets by over 200 K, in several functionals alike. The model also assumes that H crowds only H, that bare metal atoms crowd only each other, that a co-reactant's own O, N, halogen, Si, B, Al or Zn species crowd only each other (but for O beside a halide or oxide precursor), and that all the rest crowd each other. In DFT's layers those groups do crowd each other. The assumption stands in for a real layer's defects and for reactions on top of it, so the groups' amounts can add up to more than a real face holds. One further run has a single group. Where a layer was calculated in two cells, and its lone fragment binds more strongly in the wider one than in the narrower, that gain is left out, as is any smaller repulsion."}, "checks_against_measurements": ["This model missed our pass mark against published processes (70% of each outcome right, and temperatures within 50 K, better than guessing their median and 75% in order). So did an earlier version, whose cases guided its changes. It ran at its own doses, on flat faces, and is fitted to no case, but wasn't built blind to any. Growth counted, self-limited or not, at any temperature that the paper tried, unless one foreign solid stayed favoured. The figures are rev-vdW-DF2's. Its new cases are too few for a pass. Of 6 processes that grew the metal, it grew it in 3, but all of those are just old cases with one more dose. In 6 that grew an oxide or a nitride, it grew no metal, but nothing else either. For 7 precursors, its temperatures of decomposition were a mean 219 K from the published ones (42% of the absolute temperature; +162 K with its sign), or 120 K (23%; +40 K) if their carbon can become graphite, against 85 K for guessing their median. Many of the published ones are only upper bounds, and one is disputed. On the old cases, which are no test of the changes, it grew the metal in 19 of the 24 that did (RPBE in 4, and rev-vdW-DF2 in 2 if every adsorbate crowds every other), and wrongly in 3 of the 11 that didn't. It was off by 78 K (16%; +58 K) in 18 lowest reported temperatures of growth, against 47 K for guessing, and by 267 K (50%; +255 K) in 8 of decomposition, or 126 K (24%; +37 K) with graphite, against 86 K. Temperatures outside 50 to 650 °C count as those ends, and without graphite 9 of the 15 precursors didn't decompose below 650 °C. Most of the processes that grew the metal burn the ligands of Ru, Rh or Ir, and none confirms the model's growth from a chloride, or of a silicide or an aluminide.", "The model also missed our pass mark on published processes for Co, Cu, Ni, Pt, W and four nitrides, with no silicide or aluminide among them. They were listed beforehand, but the model was then changed after runs on closely related cycles, and a few weren't calculated. In rev-vdW-DF2 it grew the metal in 13 of 15 that did (7 if every adsorbate crowds every other, and 4 in RPBE), though two of those were only a Cu precursor's own decomposition. The count stayed at 13 until more of nitrogen's steps were added, which made it 14, but that came after these results had been seen, so the gain is no test. It grew the metal in just 2 of 12 more that had been set aside as poorer tests. It grew a conducting nitride in 2 of 10 that did, and only from 450 °C. Of 28 that gave an oxide, another nitride or nothing, it wrongly grew the conductor in 11 (4 with that crowding), and nothing in 14. With O₂ or O₃ as the only co-reactant, all 12 processes of Co, Cu, Ni and W really gave oxides, but it gave the metal in 7. It was off by a mean 122 K (23% of the absolute temperature; +89 K with its sign) in 11 lowest reported temperatures of growth, most of all on the nitrides, against 79 K for guessing their median. In 11 temperatures of decomposition, many only bounds and none on Cu or Ni, it was off by 264 K (51%; +264 K), or 135 K (26%; +84 K) with graphite, against 66 K. Those figures count as 650 °C the 2 that didn't grow below that, and the 7 that didn't decompose (1 with graphite).", "Against the tabulated enthalpies of 26 whole reactions of 12 precursors (halides, carbonyls and RuO₄), for each molecule of precursor, the mean absolute error was 1.57 eV (47% of the mean size) in rev-vdW-DF2, 1.59 (47%) in r²SCAN+rVV10, 1.94 (57%) in optB88-vdW and 1.76 (52%) in RPBE. Every one was too far uphill in every method, so the methods' spread doesn't show this error. VASP repeated three of them in all but RPBE, and was a further 0.05 to 0.36 eV uphill (2% to 13% of the error). In rev-vdW-DF2, 93 differences between them of over 0.3 eV (5.1 on average) were 15% off, and 95% had the right sign. So rev-vdW-DF2 missed our pass mark (0.5 eV and 15%). For 3 that burn two precursors' ligands, the mean absolute error was 5.53 eV (8.9% of the mean size) in rev-vdW-DF2, 4.46 (7.1%) in r²SCAN+rVV10, 5.67 (9.1%) in optB88-vdW and 4.88 (7.8%) in RPBE. So rev-vdW-DF2 missed our pass mark (the same).", "Against 15 barriers of small molecules on Ru, Rh, Ir and NiAl, derived from measurements (three are those of functionals that match molecular beams, one of them RPBE), the mean absolute error was 0.41 eV (46% of the mean size) in rev-vdW-DF2, 0.50 (55%) in r²SCAN+rVV10, 0.35 (39%) in optB88-vdW and 0.16 (18%) in RPBE. On average rev-vdW-DF2 put the 7 from the gas 0.56 eV (77%) too low, the 5 splittings on the surface 0.29 eV (31%) too low and the 3 recombinations 0.28 eV (22%) too high. In rev-vdW-DF2, 29 differences between them of over 0.2 eV (0.87 on average) were 58% off, and 86% had the right sign. So rev-vdW-DF2 missed our pass mark (0.2 eV and 25%, with differences under 50% off and 85% right in sign). RPBE met it. Trends between faces are barely tested. No measured case had a halogen, a precursor or a large ligand, or was on Mo or a silicide.", "Against 9 binding energies of H, O and small molecules on Ru, Rh and Ir, derived from measurements, the mean absolute error was 0.33 eV (29% of the mean size) in rev-vdW-DF2, 0.49 (43%) in r²SCAN+rVV10, 0.33 (29%) in optB88-vdW and 0.29 (25%) in RPBE. In rev-vdW-DF2, all of them were too strong. RPBE's error is mostly that of NH₃ and two alkanes, which it binds too weakly or not at all. In rev-vdW-DF2, 7 differences between them of over 0.2 eV (0.61 on average) were 25% off, and 100% had the right sign. So rev-vdW-DF2 missed our pass mark (0.2 eV and 25%, with differences under 50% off and 85% right in sign). Trends between faces are barely tested. No measured case had a halogen, a precursor or a large ligand, or was on Mo or a compound."], "this_network": {"fragments": 126, "steps": {"with a saddle": 185, "with no saddle on their lowest proposed path": 1, "with an estimated top": 5, "dropped, since a fragment of theirs falls apart by itself": 3, "left out for want of a value": 1}, "layers": 17, "left_out": ["SiCl* + H* → HCl* + Si*"]}, "how_steps_are_given": "Each functional's list is the reaction energy and the barrier (electronic, in eV), and log10 of the rate constant per second at 200, 300 and 400 °C. All are for the bare face, and count from reactants that lie apart, so crowding changes them. A rate is the constant times each reactant's coverage, and a landing's is for one site at its dose's pressure. The bonds and the prefactor are rev-vdW-DF2's, and the prefactor goes with the electronic barrier at 300 °C. The lists of fastest steps rank only scissions, chosen transfers and desorption, and not additions or most other reverse steps, which may be faster.", "cycle": {"simulation": "rev-vdW-DF2's at 400 °C", "outcome": "no growth of HfSi, with solid SiC favoured", "route": "A closed route for one unit of film, which doesn't run at any useful rate. It's pieced together from the commonest steps in any of that simulation's cycles, with a preference for taking up a co-reactant and for ordinary by-products.", "net": {"reaction": "Hf(CH3O)(MeCp)2(CH3)(g) + SiH2Cl2(g) → HfSi(s) + 2 cyclo[C(CH2)CHCHCHCH](g) + HCHO(g) + H2(g) + CH4(g) + 2 HCl(g)", "electronic energy, and free energy at 200, 300 and 400 °C with each gas at 1 bar, in eV": {"rev-vdW-DF2": [6.5, 2.74, 2.06, 1.38], "r²SCAN+rVV10": [7.21, 3.46, 2.78, 2.1], "optB88-vdW": [6.78, 3.02, 2.34, 1.66], "RPBE": [5.42, 1.66, 0.98, 0.3]}, "agreement": "The functionals agree on the sign at 300 °C, where they differ by up to 1.80 eV, or 88% of its mean size."}, "doses": [{"dose": "Hf(CH3O)(MeCp)2(CH3)", "sum": "Hf(CH3O)(MeCp)2(CH3)(g) + Si* → HfSi(s) + 2 cyclo[C(CH2)CHCHCHCH](g) + HCHO(g) + H2(g) + CH4(g)", "steps": [{"step": "Hf(CH3O)(MeCp)2(CH3)(g) → Hf(CH3O)(MeCp)2(CH3)*", "rev-vdW-DF2": [-1.9, 0.0, 3.6, 3.6, 3.5], "r²SCAN+rVV10": [-2.08, 0.0, 3.6, 3.6, 3.5], "optB88-vdW": [-2.05, 0.0, 3.6, 3.6, 3.5], "RPBE": [0.29, 0.29, -8.7, -8.0, -7.4]}, {"step": "Hf(CH3O)(MeCp)2(CH3)* → Hf(CH3O)(MeCp)(CH3)* + (MeCp)*", "note": "Its top is the highest of several saddles.", "rev-vdW-DF2": [-1.18, 0.99, 5.1, 6.8, 7.9], "r²SCAN+rVV10": [-1.12, 1.06, 4.3, 6.1, 7.4], "optB88-vdW": [-1.06, 0.94, 5.5, 7.1, 8.3], "RPBE": [-1.05, 1.01, 4.9, 6.6, 7.8], "bonds_at_the_saddle": "Hf–C 3.22 Å", "log10_prefactor": 15.5}, {"step": "Hf(CH3O)(MeCp)(CH3)* → Hf(CH3O)(MeCp)* + CH3*", "rev-vdW-DF2": [0.54, 0.9, 3.5, 5.1, 6.3], "r²SCAN+rVV10": [0.62, 1.02, 2.2, 4.1, 5.4], "optB88-vdW": [0.64, 0.94, 3.1, 4.8, 6.0], "RPBE": [0.54, 0.98, 2.6, 4.4, 5.7], "bonds_at_the_saddle": "Hf–C 3.27 Å", "log10_prefactor": 13.1}, {"step": "Hf(CH3O)(MeCp)* → Hf(MeCp)* + CH3O*", "rev-vdW-DF2": [1.05, 1.7, -4.9, -1.7, 0.6], "r²SCAN+rVV10": [1.22, 1.9, -6.9, -3.4, -0.9], "optB88-vdW": [1.05, 1.68, -4.6, -1.4, 0.8], "RPBE": [0.77, 1.55, -3.2, -0.3, 1.7], "bonds_at_the_saddle": "Hf–O 4.12 Å", "log10_prefactor": 13.3}, {"step": "Hf(MeCp)* → Hf(cyclo[C(CH2)CHCHCHCH])* + H*", "rev-vdW-DF2": [0.05, 0.71, 6.0, 7.0, 7.8], "r²SCAN+rVV10": [-0.01, 0.73, 5.8, 6.9, 7.6], "optB88-vdW": [0.08, 0.77, 5.4, 6.5, 7.4], "RPBE": [0.21, 0.97, 3.2, 4.7, 5.8], "bonds_at_the_saddle": "C–H 1.64 Å", "log10_prefactor": 13.3}, {"step": "Hf(cyclo[C(CH2)CHCHCHCH])* → Hf* + cyclo[C(CH2)CHCHCHCH]*", "rev-vdW-DF2": [1.7, 2.76, -16.0, -11.0, -7.4], "r²SCAN+rVV10": [2.1, 3.17, -20.4, -14.5, -10.4], "optB88-vdW": [1.71, 2.7, -15.4, -10.4, -6.9], "RPBE": [2.04, 3.02, -18.8, -13.2, -9.3], "bonds_at_the_saddle": "Hf–C 3.55 Å", "log10_prefactor": 13.3}, {"step": "(MeCp)* → cyclo[C(CH2)CHCHCHCH]* + H*", "rev-vdW-DF2": [0.27, 1.03, 2.9, 4.5, 5.7], "r²SCAN+rVV10": [0.28, 1.1, 2.1, 3.9, 5.1], "optB88-vdW": [0.34, 1.11, 2.0, 3.8, 5.1], "RPBE": [0.5, 1.3, 0.0, 2.2, 3.7], "bonds_at_the_saddle": "C–H 1.70 Å", "log10_prefactor": 13.6}, {"step": "cyclo[C(CH2)CHCHCHCH]* → cyclo[C(CH2)CHCHCHCH](g)", "times": "2", "rev-vdW-DF2": [2.49, 2.49, -7.2, -2.7, 0.4], "r²SCAN+rVV10": [2.63, 2.63, -8.7, -4.0, -0.7], "optB88-vdW": [2.45, 2.45, -6.8, -2.4, 0.7], "RPBE": [1.21, 1.21, 6.4, 8.5, 10.0], "log10_prefactor": 19.2}, {"step": "CH3O* → HCHO* + H*", "rev-vdW-DF2": [0.56, 1.4, -1.4, 0.8, 2.5], "r²SCAN+rVV10": [0.54, 1.48, -2.3, 0.1, 1.9], "optB88-vdW": [0.67, 1.49, -2.4, 0.0, 1.8], "RPBE": [0.94, 1.83, -6.1, -3.0, -0.8], "bonds_at_the_saddle": "C–H 1.71 Å", "log10_prefactor": 13.1}, {"step": "HCHO* → HCHO(g)", "rev-vdW-DF2": [1.9, 1.9, -2.4, 1.0, 3.3], "r²SCAN+rVV10": [2.08, 2.08, -4.3, -0.6, 2.0], "optB88-vdW": [1.89, 1.89, -2.3, 1.1, 3.4], "RPBE": [1.2, 1.2, 5.1, 7.2, 8.6], "log10_prefactor": 17.7}, {"step": "CH3* + H* → CH4*", "rev-vdW-DF2": [-0.56, 0.55, 8.2, 9.2, 10.0], "r²SCAN+rVV10": [-0.59, 0.57, 8.0, 9.0, 9.8], "optB88-vdW": [-0.64, 0.49, 8.8, 9.7, 10.4], "RPBE": [-0.9, 0.29, 10.9, 11.5, 11.9], "bonds_at_the_saddle": "C–H 1.72 Å", "log10_prefactor": 14.1}, {"step": "CH4* → CH4(g)", "rev-vdW-DF2": [0.3, 0.3, 11.5, 11.9, 12.1], "r²SCAN+rVV10": [0.36, 0.36, 10.8, 11.3, 11.6], "optB88-vdW": [0.32, 0.32, 11.3, 11.7, 12.0], "RPBE": [-0.07, 0.0, 13.0, 13.1, 13.1], "log10_prefactor": 14.5}, {"step": "2 H* → H2*", "rev-vdW-DF2": [0.09, 0.67, 6.5, 7.7, 8.6], "r²SCAN+rVV10": [0.1, 0.71, 6.1, 7.4, 8.3], "optB88-vdW": [0.05, 0.66, 6.6, 7.8, 8.6], "RPBE": [-0.03, 0.62, 7.1, 8.2, 9.0], "bonds_at_the_saddle": "H–H 1.29 Å", "log10_prefactor": 13.6}, {"step": "H2* → H2(g)", "rev-vdW-DF2": [0.38, 0.38, 11.0, 11.6, 11.9], "r²SCAN+rVV10": [0.44, 0.44, 10.4, 11.1, 11.5], "optB88-vdW": [0.37, 0.37, 11.2, 11.7, 12.1], "RPBE": [0.18, 0.18, 13.0, 13.1, 13.1], "log10_prefactor": 14.9}, {"step": "Hf* → Hf(s)", "reaction_energy_eV": {"rev-vdW-DF2": -1.46, "r²SCAN+rVV10": -1.71, "optB88-vdW": -1.49, "RPBE": -1.51}}, {"step": "Hf(s) + Si* → HfSi(s)", "reaction_energy_eV": {"rev-vdW-DF2": -1.74, "r²SCAN+rVV10": -1.95, "optB88-vdW": -1.7, "RPBE": -1.73}}]}, {"dose": "SiH2Cl2", "sum": "SiH2Cl2(g) → 2 HCl(g) + Si*", "steps": [{"step": "SiH2Cl2(g) → SiH2Cl2*", "rev-vdW-DF2": [-1.74, 0.0, 4.9, 4.9, 4.8], "r²SCAN+rVV10": [-1.76, 0.0, 4.9, 4.9, 4.8], "optB88-vdW": [-1.7, 0.0, 4.9, 4.9, 4.8], "RPBE": [-0.65, 0.0, 4.9, 4.9, 4.8]}, {"step": "SiH2Cl2* → SiH2Cl* + Cl*, with no saddle by assumption", "note": "Many starts of SiH2Cl2* fell apart as they relaxed on the learned potential PET-MAD, so the simulation lets it split and rejoin with no saddle, beside any path that has one. DFT didn't test that.", "reaction_energy_eV": {"rev-vdW-DF2": -0.52, "r²SCAN+rVV10": -0.52, "optB88-vdW": -0.59, "RPBE": -0.63}}, {"step": "SiH2Cl* → SiHCl* + H*", "rev-vdW-DF2": [0.04, 0.31, 10.2, 10.8, 11.1], "r²SCAN+rVV10": [0.04, 0.3, 10.4, 10.9, 11.2], "optB88-vdW": [0.07, 0.37, 9.6, 10.2, 10.7], "RPBE": [0.07, 0.32, 10.2, 10.7, 11.1], "bonds_at_the_saddle": "Si–H 2.02 Å", "log10_prefactor": 13.5}, {"step": "SiHCl* → SiH* + Cl*", "rev-vdW-DF2": [-0.16, 0.04, 12.3, 12.3, 12.4], "r²SCAN+rVV10": [-0.12, 0.13, 11.3, 11.5, 11.7], "optB88-vdW": [-0.21, 0.07, 12.0, 12.1, 12.2], "RPBE": [-0.19, 0.16, 11.1, 11.4, 11.5], "bonds_at_the_saddle": "Si–Cl 2.74 Å", "log10_prefactor": 12.7}, {"step": "SiH* → Si* + H*", "rev-vdW-DF2": [-0.11, 0.29, 10.8, 11.2, 11.5], "r²SCAN+rVV10": [-0.16, 0.29, 10.7, 11.1, 11.5], "optB88-vdW": [-0.02, 0.39, 9.7, 10.3, 10.8], "RPBE": [-0.07, 0.35, 10.1, 10.7, 11.1], "bonds_at_the_saddle": "Si–H 1.92 Å", "log10_prefactor": 13.7}, {"step": "Cl* + H* → HCl(g)", "times": "2", "note": "No minimum was found for HCl*, whose pieces stand for it.", "rev-vdW-DF2": [1.99, 1.99, -5.9, -2.2, 0.3], "r²SCAN+rVV10": [2.1, 2.1, -7.0, -3.1, -0.4], "optB88-vdW": [2.07, 2.07, -6.7, -2.9, -0.2], "RPBE": [1.53, 1.53, -0.9, 1.9, 3.8], "log10_prefactor": 15.3}]}]}, "competing_reactions": {"fastest_steps_of_each_reactant_and_ligand": {"Hf(CH3O)(MeCp)2(CH3)*": [{"step": "Hf(CH3O)(MeCp)2(CH3)* → Hf(MeCp)2(CH3)* + CH3O*", "note": "Its top is the highest of several saddles.", "rev-vdW-DF2": [-0.1, 0.37, 8.8, 9.4, 9.9], "r²SCAN+rVV10": [0.01, 0.38, 8.6, 9.3, 9.7], "optB88-vdW": [0.05, 0.38, 8.6, 9.3, 9.8], "RPBE": [0.04, 0.44, 7.9, 8.7, 9.3], "bonds_at_the_saddle": "Hf–O 3.04 Å", "log10_prefactor": 12.6}, {"step": "Hf(CH3O)(MeCp)2(CH3)* → Hf(CH3O)(MeCp)2* + CH3*", "rev-vdW-DF2": [-0.28, 0.63, 6.4, 7.6, 8.4], "r²SCAN+rVV10": [-0.27, 0.65, 6.3, 7.5, 8.3], "optB88-vdW": [-0.16, 0.63, 6.5, 7.6, 8.5], "RPBE": [-0.06, 0.69, 5.8, 7.1, 8.0], "bonds_at_the_saddle": "Hf–C 2.87 Å", "log10_prefactor": 13.2}, {"step": "Hf(CH3O)(MeCp)2(CH3)* → Hf(CH3O)(MeCp)(CH3)* + (MeCp)*", "values": "as above"}, {"step": "Hf(CH3O)(MeCp)2(CH3)* → Hf(CH3O)(MeCp)2(CH3)(g)", "rev-vdW-DF2": [1.9, 1.9, 2.0, 5.3, 7.7], "r²SCAN+rVV10": [2.08, 2.08, 0.1, 3.8, 6.3], "optB88-vdW": [2.05, 2.05, 0.4, 4.1, 6.6], "RPBE": [-0.29, 0.0, 13.0, 13.1, 13.1], "log10_prefactor": 22.1}], "SiH2Cl2*": [{"step": "SiH2Cl2* → SiH2Cl* + Cl*, with no saddle by assumption", "values": "as above"}, {"step": "SiH2Cl2* → SiHCl2* + H*", "rev-vdW-DF2": [-0.18, 0.2, 11.5, 11.8, 12.0], "r²SCAN+rVV10": [-0.14, 0.21, 11.4, 11.7, 11.9], "optB88-vdW": [-0.2, 0.22, 11.3, 11.6, 11.9], "RPBE": [-0.15, 0.23, 11.2, 11.6, 11.8], "bonds_at_the_saddle": "Si–H 1.95 Å", "log10_prefactor": 13.6}, {"step": "SiH2Cl2* → SiH2Cl* + Cl*", "rev-vdW-DF2": [-0.52, 0.19, 10.7, 11.0, 11.2], "r²SCAN+rVV10": [-0.52, 0.16, 11.0, 11.3, 11.5], "optB88-vdW": [-0.59, 0.23, 10.3, 10.7, 10.9], "RPBE": [-0.63, 0.09, 11.8, 11.9, 12.0], "bonds_at_the_saddle": "Cl–Si 2.64 Å", "log10_prefactor": 12.7}, {"step": "SiH2Cl2* → SiH2Cl2(g)", "rev-vdW-DF2": [1.74, 1.74, -1.2, 1.9, 4.0], "r²SCAN+rVV10": [1.76, 1.76, -1.4, 1.7, 3.9], "optB88-vdW": [1.7, 1.7, -0.8, 2.2, 4.3], "RPBE": [0.65, 0.65, 10.4, 11.5, 12.2], "log10_prefactor": 17.2}], "CH3*": [{"step": "CH3* → CH2* + H*", "rev-vdW-DF2": [-0.16, 0.82, 5.8, 7.1, 8.0], "r²SCAN+rVV10": [-0.17, 0.91, 4.8, 6.3, 7.3], "optB88-vdW": [-0.16, 0.85, 5.5, 6.8, 7.8], "RPBE": [-0.04, 0.89, 5.0, 6.4, 7.4], "bonds_at_the_saddle": "C–H 1.71 Å", "log10_prefactor": 14.3}, {"step": "CH3* → CH3(g)", "rev-vdW-DF2": [1.97, 1.97, -3.1, 0.3, 2.7], "r²SCAN+rVV10": [1.85, 1.85, -1.8, 1.4, 3.6], "optB88-vdW": [1.88, 1.88, -2.2, 1.1, 3.4], "RPBE": [1.33, 1.33, 3.6, 5.9, 7.5], "log10_prefactor": 17.6}], "(MeCp)*": [{"step": "(MeCp)* → cyclo[C(CH2)CHCHCHCH]* + H*", "values": "as above"}], "CH3O*": [{"step": "CH3O* → CH3* + O*", "rev-vdW-DF2": [-0.91, 1.31, -0.5, 1.8, 3.5], "r²SCAN+rVV10": [-1.04, 1.29, -0.2, 2.1, 3.7], "optB88-vdW": [-0.85, 1.32, -0.5, 1.8, 3.4], "RPBE": [-0.4, 1.66, -4.2, -1.2, 0.9], "bonds_at_the_saddle": "C–O 1.96 Å", "log10_prefactor": 13.4}, {"step": "CH3O* → HCHO* + H*", "values": "as above"}]}, "the_precursor_alone": {"about": "One dose and purge of the precursor on the clean face at 400 °C, in rev-vdW-DF2's simulation.", "gases_given_off_less_taken_up_per_nm2": {"H2(g)": 5.7, "Hf(CH3O)(MeCp)2(CH3)(g)": -1.1, "CO(g)": 0.28, "CH4(g)": 0.14, "cyclo[C(CH2)CHCHCHCH](g)": 0.015}, "left_on_each_nm2": {"Hf(cyclo[C(CH2)CHCHCHCH])*": 1.1, "CCHC*": 1.1, "O*": 0.79, "CHCHCCHC*": 0.5, "C2*": 0.43, "CCHCC*": 0.35}, "one_of_its_routes": "Hf(CH3O)(MeCp)2(CH3)(g) → Hf(cyclo[C(CH2)CHCHCHCH])* + CHCHCCHC* + 2/3 CCHC* + 31/6 H2(g) + 1/2 C2* + O*", "steps": [{"step": "Hf(CH3O)(MeCp)2(CH3)(g) → Hf(CH3O)(MeCp)2(CH3)*", "values": "as above"}, {"step": "Hf(CH3O)(MeCp)2(CH3)* → Hf(MeCp)2(CH3)* + CH3O*", "values": "as above"}, {"step": "Hf(MeCp)2(CH3)* → Hf(MeCp)(CH3)* + (MeCp)*", "rev-vdW-DF2": [-0.48, 0.35, 9.2, 9.8, 10.3], "r²SCAN+rVV10": [-0.41, 0.37, 9.0, 9.7, 10.2], "optB88-vdW": [-0.46, 0.31, 9.6, 10.2, 10.6], "RPBE": [-0.84, 0.3, 9.8, 10.3, 10.7], "bonds_at_the_saddle": "Hf–C 2.85 Å", "log10_prefactor": 12.9}, {"step": "(MeCp)* → cyclo[C(CH2)CHCHCHCH]* + H*", "values": "as above"}, {"step": "cyclo[C(CH2)CHCHCHCH]* → cyclo[C(CH)CHCHCHCH]* + H*", "rev-vdW-DF2": [0.43, 1.11, 2.5, 4.4, 5.6], "r²SCAN+rVV10": [0.44, 1.18, 1.8, 3.7, 5.1], "optB88-vdW": [0.49, 1.2, 1.6, 3.6, 5.0], "RPBE": [0.7, 1.33, 0.2, 2.4, 4.0], "bonds_at_the_saddle": "C–H 1.60 Å", "log10_prefactor": 14.1}, {"step": "cyclo[C(CH)CHCHCHCH]* → cyclo[C(C)CHCHCHCH]* + H*", "rev-vdW-DF2": [0.24, 0.8, 5.8, 7.0, 8.0], "r²SCAN+rVV10": [0.26, 0.87, 5.0, 6.4, 7.4], "optB88-vdW": [0.23, 0.83, 5.5, 6.8, 7.8], "RPBE": [0.3, 0.86, 5.2, 6.6, 7.6], "bonds_at_the_saddle": "C–H 1.67 Å", "log10_prefactor": 14.1}, {"step": "cyclo[C(C)CHCHCHCH]* → CHCHC(C)CHCH*", "rev-vdW-DF2": [0.5, 1.36, 0.1, 2.4, 4.0], "r²SCAN+rVV10": [0.45, 1.39, -0.2, 2.1, 3.8], "optB88-vdW": [0.57, 1.47, -1.0, 1.4, 3.2], "RPBE": [0.75, 1.65, -2.9, -0.1, 1.9], "bonds_at_the_saddle": "C–C 2.21 Å", "log10_prefactor": 14.3}, {"step": "CHCHC(C)CHCH* → CHCHCCHCH* + C*", "rev-vdW-DF2": [0.15, 0.8, 4.9, 6.3, 7.4], "r²SCAN+rVV10": [0.25, 0.93, 3.5, 5.2, 6.4], "optB88-vdW": [0.07, 0.76, 5.3, 6.7, 7.7], "RPBE": [0.37, 0.92, 3.6, 5.3, 6.5], "bonds_at_the_saddle": "C–C 1.84 Å", "log10_prefactor": 13.4}, {"step": "CHCHCCHCH* → CHCHCCHC* + H*", "rev-vdW-DF2": [0.15, 0.97, 3.9, 5.5, 6.7], "r²SCAN+rVV10": [0.18, 1.02, 3.4, 5.1, 6.3], "optB88-vdW": [0.18, 1.04, 3.3, 5.0, 6.2], "RPBE": [0.18, 1.05, 3.1, 4.8, 6.0], "bonds_at_the_saddle": "C–H 1.68 Å", "log10_prefactor": 14.1}, {"step": "2 C* → C2*", "times": "1/2", "rev-vdW-DF2": [-0.84, 0.83, 4.7, 6.2, 7.3], "r²SCAN+rVV10": [-1.08, 0.84, 4.5, 6.1, 7.2], "optB88-vdW": [-0.7, 0.85, 4.5, 6.1, 7.1], "RPBE": [-1.08, 0.67, 6.4, 7.6, 8.4], "bonds_at_the_saddle": "C–C 2.42 Å", "log10_prefactor": 13.5}, {"step": "Hf(MeCp)(CH3)* + CH3O* → Hf(CH3O)(MeCp)(CH3)*", "rev-vdW-DF2": [-0.6, 0.68, 4.4, 5.7, 6.5], "r²SCAN+rVV10": [-0.71, 0.7, 4.2, 5.4, 6.3], "optB88-vdW": [-0.64, 0.68, 4.4, 5.6, 6.5], "RPBE": [-0.25, 1.09, 0.1, 2.0, 3.4], "bonds_at_the_saddle": "Hf–O 3.09 Å", "log10_prefactor": 11.6}, {"step": "Hf(CH3O)(MeCp)(CH3)* → Hf(CH3O)(MeCp)* + CH3*", "values": "as above"}, {"step": "Hf(CH3O)(MeCp)* → Hf(MeCp)* + CH3O*", "values": "as above"}, {"step": "Hf(MeCp)* → Hf(cyclo[C(CH2)CHCHCHCH])* + H*", "values": "as above"}, {"step": "CH3O* → CH3* + O*", "values": "as above"}, {"step": "CH3* → CH2* + H*", "times": "2", "values": "as above"}, {"step": "CH2* → CH* + H*", "times": "2", "rev-vdW-DF2": [0.26, 0.97, 3.9, 5.5, 6.6], "r²SCAN+rVV10": [0.28, 1.06, 2.9, 4.7, 6.0], "optB88-vdW": [0.25, 1.0, 3.5, 5.2, 6.4], "RPBE": [0.31, 0.99, 3.6, 5.3, 6.5], "bonds_at_the_saddle": "C–H 1.73 Å", "log10_prefactor": 14.0}, {"step": "2 CH* → C2H2*", "times": "2/3", "rev-vdW-DF2": [-0.03, 1.25, -0.3, 2.0, 3.6], "r²SCAN+rVV10": [0.04, 1.36, -1.5, 1.1, 2.8], "optB88-vdW": [0.06, 1.3, -0.9, 1.5, 3.2], "RPBE": [0.01, 1.3, -0.9, 1.6, 3.3], "bonds_at_the_saddle": "C–C 2.31 Å", "log10_prefactor": 13.0}, {"step": "C2H2* → CHC* + H*", "times": "2/3", "rev-vdW-DF2": [0.55, 1.28, 1.8, 3.9, 5.4], "r²SCAN+rVV10": [0.55, 1.44, 0.1, 2.5, 4.2], "optB88-vdW": [0.54, 1.22, 2.5, 4.5, 5.9], "RPBE": [0.58, 1.33, 1.2, 3.4, 5.0], "bonds_at_the_saddle": "C–H 2.06 Å", "log10_prefactor": 15.2}, {"step": "CHC* + CH* → CHCHC*", "times": "2/3", "rev-vdW-DF2": [-0.7, 0.97, 2.8, 4.6, 5.9], "r²SCAN+rVV10": [-0.64, 1.12, 1.2, 3.3, 4.8], "optB88-vdW": [-0.69, 0.97, 2.8, 4.6, 5.9], "RPBE": [-0.67, 0.95, 3.0, 4.8, 6.1], "bonds_at_the_saddle": "C–C 2.09 Å", "log10_prefactor": 13.2}, {"step": "CHCHC* → CCHC* + H*", "times": "2/3", "rev-vdW-DF2": [0.61, 1.24, 1.4, 3.4, 4.9], "r²SCAN+rVV10": [0.67, 1.32, 0.6, 2.8, 4.4], "optB88-vdW": [0.61, 1.28, 0.9, 3.1, 4.6], "RPBE": [0.65, 1.25, 1.3, 3.4, 4.9], "bonds_at_the_saddle": "C–H 1.62 Å", "log10_prefactor": 14.4}, {"step": "2 H* → H2*", "times": "31/6", "values": "as above"}, {"step": "H2* → H2(g)", "times": "31/6", "values": "as above"}]}, "by_thermodynamics": {"about": "Each reactant's most favourable overall reaction by itself or with the film, whatever its rate, among the calculated solids and this network's gases, by rev-vdW-DF2's free energy at 300 °C.", "Hf(CH3O)(MeCp)2(CH3)": {"reaction": "27 HfSi(s) + Hf(CH3O)(MeCp)2(CH3)(g) → 27/2 HfSi2(s) + 1/2 HfO2(s) + 14 HfC(s) + 10 H2(g)", "electronic energy, and free energy at 200, 300 and 400 °C with each gas at 1 bar, in eV": {"rev-vdW-DF2": [-8.3, -15.6, -16.57, -17.59], "r²SCAN+rVV10": [-7.45, -14.75, -15.72, -16.74], "optB88-vdW": [-9.36, -16.67, -17.63, -18.65], "RPBE": [-2.41, -9.72, -10.68, -11.7]}, "agreement": "The functionals agree on the sign at 300 °C, where they differ by up to 6.95 eV, or 46% of its mean size."}, "SiH2Cl2": {"reaction": "2 HfSi(s) + SiH2Cl2(g) → 3/2 HfSi2(s) + 1/2 HfCl4(g) + H2(g)", "electronic energy, and free energy at 200, 300 and 400 °C with each gas at 1 bar, in eV": {"rev-vdW-DF2": [-0.73, -1.0, -1.05, -1.1], "r²SCAN+rVV10": [-0.57, -0.84, -0.89, -0.94], "optB88-vdW": [-0.7, -0.97, -1.02, -1.07], "RPBE": [-0.59, -0.87, -0.92, -0.97]}, "agreement": "The functionals agree on the sign at 300 °C, where they differ by up to 0.16 eV, or 16% of its mean size."}}, "decomposition_in_the_gas": {"method": "Single points in Gaussian bases in our DFT code, on PBE0-D3(BJ) structures, for the single steps that a search with the learned potential OrbMol-v2 found likeliest. Saddles have transition-state theory's rates, and bonds that break without one a ceiling, from rejoining at every collision. The rates are for 10 Pa of the vapour in 100 Pa of N2, and are forward ones alone, so less is lost where the products rejoin. Surfaces, chains and routes of several steps aren't counted, and can be far faster. Against 5 measured rates of silanes' and aluminium alkyls' eliminations at high pressure, the rates were off by a mean factor of 18.1 in ωB97M-V, 19.8 in PBE0-D3(BJ) and 86.0 in r²SCAN-D4. As free-energy barriers, in ωB97M-V, 8 differences between them of over 0.2 eV (0.68 on average) were 29% off, and 100% had the right sign. So ωB97M-V missed our pass mark (tenfold, with differences under 50% off and 85% right in sign). No transition metal's rate was checked, nor the slowing at low pressure. These rates aren't in the simulation.", "Hf(CH3O)(MeCp)2(CH3)": {"fastest_at_400_°C": "Hf(CH3O)(MeCp)2(CH3) → Hf(HCHO)(MeCp)2 + CH4", "log10 of the calculated channels' forward rate per second at 200, 300 and 400 °C": {"ωB97M-V": [-6.5, -3.2, -0.9], "PBE0-D3(BJ)": [-4.5, -1.6, 0.5], "r²SCAN-D4": [-4.0, -1.2, 0.8], "ωB97M(2)": [-5.5, -2.4, -0.2]}}, "SiH2Cl2": {"fastest_at_400_°C": "SiH2Cl2 → SiHCl + HCl", "log10 of the calculated channels' forward rate per second at 200, 300 and 400 °C": {"ωB97M-V": [-18.9, -13.3, -9.4], "PBE0-D3(BJ)": [-17.4, -12.1, -8.4], "r²SCAN-D4": [-18.2, -12.7, -8.9], "ωB97M(2)": [-19.7, -14.0, -10.0], "CCSD(T)": [-19.3, -13.6, -9.7]}}}}, "simulated_growth": {"about": "Simulated every 25 °C. Growth is the metal's atoms a nm² in the last cycle, and counts from 0.15. It's unlimited, as in chemical vapour deposition, if it's over 30 or if a dose of the precursor by itself still deposits over a quarter as much after 200 to 1,900 s of it, on the shared steps, which lack any traps or routes that this cycle's add. That deposit may then still be changing, by tenfold or more. What one reactant deposits otherwise is named at about that share, and etching is a net loss of the metal. Such rates assume an endless supply of gas. Self-limited growth needn't be saturated, since the cycle may clear the residues that stop a reactant by itself. A window is where growth is self-limited, the metal's share of the deposit is within 9 at.% of the film's, the precursor doesn't go on depositing with its residues, and no foreign solid is named. One is named only if it's favoured at the end of every dose (in unlimited growth, of the precursor's), among the elements and the incomplete set of compounds, nearly all binary, that were calculated. The face also has to hold over one atom a nm² of each of its foreign elements, even if only in whole ligands, so a solid may be favoured within a window too. Of several, the one that gains most for each of its atoms is named, though another may be more stable. All four functionals put every checked deposition from a halide, a carbonyl or RuO4 too far uphill, by about half of its enthalpy's mean size, so a lack of growth, or etching, may be false even where they agree.", "doubt": "The precursor's carbon has no sink in the model's main runs, so any that stays shuts the face, and limits the growth by assumption. A lack of deposition by the precursor alone, or a window's upper end, is therefore no sign that it's stable. In the other limit, if its carbon can also become graphite with no barrier, which may be too easy, the precursor alone first goes on depositing at 650 °C in rev-vdW-DF2. Only bare C atoms and chains become graphite, so any other fragments can jam the face, and delay that by over 100 K.", "rev-vdW-DF2": {"outcomes": {"50 °C": "no growth of HfSi, with solid SiC favoured", "75 to 100 °C": "no growth of HfSi, with solid C favoured", "125 to 650 °C": "no growth of HfSi, with solid SiC favoured"}, "°C": [100, 150, 200, 250, 300, 350, 400], "Hf in a cycle": [0, 0, 0, 0, 0, 0, 0], "Si in a cycle": [0, 0, 0, 0, 0, 0, 0], "Hf from the precursor alone, with no sink for its carbon": [0, 0, 0, 0, 0, 0, 0], "Hf from the precursor alone, if its residues can form solids, and its carbon graphite, with no barrier": [0, 0, 0, 0, 0, 0, 0], "still_changing_in_the_last_cycle": "600 to 625 °C", "C left in broken ligands by its first dose": [5.8, 6.2, 7.4, 7.6, 8.4, 13, 14], "at_400_°C_where_the_cycles_give_no_growth": {"left_on_each_nm2": {"Si*": 15, "C2*": 1.4, "Hf(cyclo[C(CH2)CHCHCHCH])*": 1.1, "O*": 0.8}, "most_limiting_step": "The face is still slowly filling with O, of which the doses remove less than they bring."}}, "r²SCAN+rVV10": {"outcomes": {"50 to 650 °C": "no growth of HfSi, with solid SiC favoured"}, "°C": [100, 150, 200, 250, 300, 350, 400], "Hf in a cycle": [0, 0, 0, 0, 0, 0, 0], "Si in a cycle": [0, 0, 0, 0, 0, 0, 0], "Hf from the precursor alone, with no sink for its carbon": [0, 0, 0, 0, 0, 0, 0], "Hf from the precursor alone, if its residues can form solids, and its carbon graphite, with no barrier": [0, 0, 0, 0, 0, 0, 0], "C left in broken ligands by its first dose": [4.0, 6.2, 6.4, 7.4, 7.5, 7.8, 11], "at_400_°C_where_the_cycles_give_no_growth": {"left_on_each_nm2": {"Si*": 15, "CCHC*": 1.2, "Hf(cyclo[C(CH2)CHCHCHCH])*": 1.1, "O*": 1.0}}}, "optB88-vdW": {"outcomes": {"50 to 650 °C": "no growth of HfSi, with solid SiC favoured"}, "°C": [100, 150, 200, 250, 300, 350, 400], "Hf in a cycle": [0, 0, 0, 0, 0, 0, 0], "Si in a cycle": [0, 0, 0, 0, 0, 0, 0], "Hf from the precursor alone, with no sink for its carbon": [0, 0, 0, 0, 0, 0, 0], "Hf from the precursor alone, if its residues can form solids, and its carbon graphite, with no barrier": [0, 0, 0, 0, 0, 0, 0], "still_changing_in_the_last_cycle": "625 to 650 °C", "C left in broken ligands by its first dose": [2.7, 4.1, 4.5, 5.8, 7.5, 12, 15], "at_400_°C_where_the_cycles_give_no_growth": {"left_on_each_nm2": {"Si*": 15, "C2*": 1.4, "Hf(cyclo[C(CH2)CHCHCHCH])*": 1.1, "O*": 1.1}, "most_limiting_step": "Hf(cyclo[C(CH2)CHCHCHCH])* → Hf* + cyclo[C(CH2)CHCHCHCH]*, in the dose and purge of SiH2Cl2. Its barrier on the bare face is 2.70 eV. Made ten times faster both ways, it raises the growth a few cycles later from 3e-06 to 2.9e-05, the most of 22 tried that pile up no residue. Over the last 20 of 200 more cycles the mean growth is 2.9e-05 with that haste, and 3e-06 without. It makes a bare adatom, which real growth may not need."}}, "RPBE": {"outcomes": {"50 to 650 °C": "no growth of HfSi"}, "°C": [100, 150, 200, 250, 300, 350, 400], "Hf in a cycle": [0, 0, 0, 0, 0, 0, 0], "Si in a cycle": [0, 0, 0, 0, 0, 0, 0], "Hf from the precursor alone, with no sink for its carbon": [0, 0, 0, 0, 0, 0, 0], "Hf from the precursor alone, if its residues can form solids, and its carbon graphite, with no barrier": [0, 0, 0, 0, 0, 0, 0], "C left in broken ligands by its first dose": [0, 0, 0, 0, 0, 0, 0], "at_400_°C_where_the_cycles_give_no_growth": {"left_on_each_nm2": {"Si*": 15}}}, "rev-vdW-DF2, if every adsorbate crowds every other": {"50 to 75 °C": "no growth of HfSi", "100 °C": "no growth of HfSi, with solid C favoured", "125 to 550 °C": "no growth of HfSi, with solid SiC favoured", "575 to 650 °C": "no growth of HfSi"}, "rev-vdW-DF2, if a metal atom can join or leave the film with one halogen, as at a kink": {"50 °C": "no growth of HfSi, with solid SiC favoured", "75 to 100 °C": "no growth of HfSi, with solid C favoured", "125 to 650 °C": "no growth of HfSi, with solid SiC favoured"}}, "one_simulated_cycle": {"about": "Cycle 100 of rev-vdW-DF2's simulation at 400 °C, on each nm². Only the largest amounts are given.", "doses": [{"dose": "Hf(CH3O)(MeCp)2(CH3)", "gases_given_off_less_taken_up": {}, "left_after_its_purge": {"Si*": 15, "C2*": 1.4, "Hf(cyclo[C(CH2)CHCHCHCH])*": 1.1, "O*": 0.8, "CCHC*": 0.78, "CCHCC*": 0.65}, "change_in_solids": {}}, {"dose": "SiH2Cl2", "gases_given_off_less_taken_up": {}, "left_after_its_purge": {"Si*": 15, "C2*": 1.4, "Hf(cyclo[C(CH2)CHCHCHCH])*": 1.1, "O*": 0.8, "CCHC*": 0.78, "CCHCC*": 0.65}, "change_in_solids": {}}]}, "simulated_window_up_to_400_°C": {"rev-vdW-DF2": "none", "r²SCAN+rVV10": "none", "optB88-vdW": "none", "RPBE": "none", "agreement": "No functional has one.", "rev-vdW-DF2, if every adsorbate crowds every other": "none", "rev-vdW-DF2, if the steps whose tops weren't found have no barrier": "none", "rev-vdW-DF2, if a metal atom can join or leave the film with one halogen, as at a kink": "none"}}